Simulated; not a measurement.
{"formula": "Mn2V2O7", "space_group": "C2/m", "property": "phonon spectrum", "method": {"name": "harmonic phonons by finite displacements in r²SCAN+U", "program": "Our DFT code for the forces and phonopy 4.13 for the interpolation, with our own scripts for the force constants and sums", "known_error": "In our tests of r²SCAN, 11 of 136 crystals with a measured structure had an imaginary mode, and in 7 crystals whose lowest mode was at 20i to 73i cm⁻¹, VASP's lay within 9 cm⁻¹ of it."}, "notes": ["The force constants are from frozen waves at 9 distinct wavevectors, on a superlattice that is at least 10 Å across.", "The LO–TO splitting is from Born charges and ε∞ found by perturbation theory in our DFT code with PBEsol+U, on the crystal as relaxed in PBEsol+U, with a U of 3.9 eV on Mn and 2.4 eV on V, so the longitudinal modes and the highest frequency are less sure than the rest.", "The optical frequencies at Γ are without the shift of the longitudinal modes.", "The zone's boundary is listed only where a wave doubles the cell.", "The dispersion's lines are in the reciprocal axes of the conventional cell, and run from Γ up to the wave that doubles the primitive cell. A point with * is interpolated, which is least sure for the lowest branches, and can make a real mode imaginary. At ζ = 0 the longitudinal modes have their shift for that direction.", "A negative frequency is an imaginary one.", "Wavevectors q are in the reciprocal axes of the conventional cell. After ≡ comes the shortest equivalent one.", "The remaining notes are on the crystal's structure and ground state.", "In our tests on oxides of divalent Mn or Ni, the gap in r²SCAN with a U was mostly too narrow, by up to 1.8 eV.", "r²SCAN+U can choose the wrong magnetic order, or give one to a crystal that really has none."], "caution": "Some of these results are doubtful; see the notes after them.", "structure": {"cell": {"a": 6.583, "b": 8.743, "c": 4.983, "beta": 102.82}, "sites": [["Mn", "4g", 0, 0.311, 0], ["V", "4i", 0.2394, 0, 0.4013], ["O", "2c", 0, 0, 0.5], ["O", "4i", 0.4134, 0, 0.7189], ["O", "8j", 0.2324, 0.1624, 0.21]], "relaxed_in": "r²SCAN+U (U = 1.7 eV on Mn and 1 eV on V)", "starting_structure": "a measured one from the Crystallography Open Database"}, "values": {"has_imaginary_modes": true, "most_imaginary_frequency_cm-1": -36, "most_imaginary_at": "q = (1/2, 1/2, 1/2)", "highest_frequency_cm-1": 968, "optical_frequencies_at_gamma_cm-1": [49, 110, 119, 145, 167, 172, 181, 181, 201, 266, 274, 277, 279, 285, 319, 326, 338, 350, 374, 382, 401, 448, 481, 654, 767, 770, 783, 828, 849, 877], "highest_longitudinal_frequency_at_gamma_cm-1": 968, "frequencies_at_zone_boundary_cm-1": {"q = (1/2, 1/2, 1/2)": [-36, 74, 96, 110, 137, 139, 143, 168, 172, 189, 203, 220, 231, 241, 265, 298, 310, 322, 334, 337, 339, 373, 407, 427, 437, 459, 703, 761, 786, 823, 839, 871, 906], "q = (1/2, 1/2, 0)": [-19, 70, 79, 96, 126, 134, 142, 152, 167, 188, 212, 213, 246, 250, 267, 304, 311, 320, 332, 339, 360, 369, 392, 429, 433, 468, 720, 767, 779, 813, 846, 854, 931], "q = (1, 0, 1/2) ≡ (0, 1, 1/2)": [21, 68, 87, 124, 125, 134, 137, 148, 157, 182, 183, 227, 252, 270, 274, 279, 287, 325, 339, 351, 354, 357, 389, 408, 409, 490, 693, 747, 792, 798, 852, 870, 887], "q = (0, 0, 1/2)": [60, 80, 101, 110, 116, 139, 153, 184, 187, 195, 205, 228, 228, 230, 235, 266, 284, 315, 331, 357, 372, 372, 391, 398, 434, 489, 696, 736, 787, 804, 828, 876, 925], "q = (1, 0, 0) ≡ (0, 1, 0)": [68, 107, 111, 115, 127, 137, 159, 165, 188, 201, 206, 218, 225, 239, 242, 266, 290, 325, 329, 346, 360, 375, 375, 402, 431, 491, 679, 768, 792, 796, 814, 886, 900]}, "dispersion_cm-1": {"(ζ, 0, 0)": {"ζ = 0": [0, 0, 0, 110, 115, 119, 145, 172, 177, 181, 181, 215, 266, 274, 277, 279, 300, 326, 338, 349, 350, 374, 382, 425, 448, 481, 754, 767, 783, 806, 828, 849, 948], "ζ = 1/2*": [-33, 76, 83, 100, 126, 135, 141, 154, 161, 180, 188, 213, 257, 260, 278, 289, 311, 319, 335, 352, 356, 367, 391, 426, 437, 473, 737, 771, 775, 800, 825, 874, 935], "ζ = 1": [68, 107, 111, 115, 127, 137, 159, 165, 188, 201, 206, 218, 225, 239, 242, 266, 290, 325, 329, 346, 360, 375, 375, 402, 431, 491, 679, 768, 792, 796, 814, 886, 900]}, "(0, ζ, 0)": {"ζ = 0": [0, 0, 0, 49, 119, 122, 145, 167, 172, 181, 183, 201, 266, 274, 279, 285, 304, 319, 326, 338, 351, 374, 382, 401, 449, 481, 654, 770, 783, 828, 849, 877, 888], "ζ = 1/2*": [51, 65, 72, 97, 130, 142, 142, 164, 169, 198, 202, 203, 233, 257, 280, 286, 294, 307, 328, 346, 363, 363, 375, 407, 440, 486, 665, 766, 790, 821, 825, 882, 894], "ζ = 1": [68, 107, 111, 115, 127, 137, 159, 165, 188, 201, 206, 218, 225, 239, 242, 266, 290, 325, 329, 346, 360, 375, 375, 402, 431, 491, 679, 768, 792, 796, 814, 886, 900]}, "(0, 0, ζ)": {"ζ = 0": [0, 0, 0, 50, 110, 119, 145, 170, 172, 181, 181, 242, 266, 274, 277, 279, 298, 326, 326, 338, 350, 374, 382, 401, 448, 481, 655, 767, 783, 828, 849, 862, 916], "ζ = 1/4": [49, 61, 63, 96, 113, 132, 148, 153, 182, 194, 195, 229, 237, 259, 269, 278, 289, 316, 335, 337, 370, 372, 385, 398, 442, 485, 671, 765, 775, 814, 840, 869, 923], "ζ = 1/2": [60, 80, 101, 110, 116, 139, 153, 184, 187, 195, 205, 228, 228, 230, 235, 266, 284, 315, 331, 357, 372, 372, 391, 398, 434, 489, 696, 736, 787, 804, 828, 876, 925]}}, "density_of_states": {"bin_width_cm-1": 50, "percent_of_modes": [1, 7, 12, 11, 9, 9, 11, 9, 6, 3, 0, 0, 0, 1, 2, 6, 5, 4, 2, 0], "percent_imaginary": 0.6}, "mean_frequency_cm-1": null, "zero_point_energy_meV_per_atom": null, "vibrational_entropy_J_per_K_mol_atoms": null, "isochoric_heat_capacity_J_per_K_mol_atoms": null}, "ground_state": {"method": "r²SCAN+U", "program": "our DFT code", "energy_above_hull_meV_per_atom": 0, "magnetic_order": "ferromagnetic"}, "notes_on_the_results": {"notes": ["There are imaginary modes at 3 of the 9 wavevectors that were calculated. The lowest calculated mode is 36i cm⁻¹ at q = (1/2, 1/2, 1/2). It has 52% of its kinetic energy on V and 42% on O, and moves the atoms mostly along a. O moves furthest. So the crystal would distort at 0 K, unless zero-point motion prevents it. Heat can make such a structure stable, which harmonic phonons can't show.", "The sums over the modes don't count as values, since they need every mode to be real. With every imaginary mode, which is 0.6% of all, taken as a real one of the same size, the sums over the zone give a mean frequency of 367 cm⁻¹, a zero-point energy of 68.3 meV per atom, and at 298 K an entropy of 21.1 and a heat capacity of 18.8 J/(K·mol of atoms). The lowest gap in the spectrum runs from 449 to 455 cm⁻¹.", "The forces are those of its calculated ferromagnetic order at 0 K.", "The remaining notes are on the crystal's structure and ground state.", "The gap depends on the magnetic order: on the k-points of the final runs in r²SCAN+U, an order with opposed spins at +0.5 meV per Mn has a gap about 0.3 eV wider than the given order's."]}, "run_times": {"this_property": ["Our DFT code, r²SCAN+U single point, 127 runs (spin-polarised): from 12 s (11 atoms, 192 k-points) to 97 s (44 atoms, 48 k-points) on 16 vCPUs (AMD EPYC), summing to 86 min.", "Our DFT code, PBEsol+U single point, 2 runs (11 atoms, spin-polarised): 8 s (80 k-points) and 22 s (288 k-points) on 4 vCPUs (AMD EPYC).", "Our DFT code, PBEsol+U relaxation (11 atoms, 80 k-points, spin-polarised, 6 steps): 10 s on 16 vCPUs (AMD EPYC).", "Our DFT code, PBEsol+U single point with band energies, 2 runs (11 atoms, 288 k-points, spin-polarised): 8 s (bands at 37 k-points) and 16 s (bands at 145 k-points) on 16 vCPUs (AMD EPYC).", "Our DFT code, PBEsol+U DFPT permittivity and Born charges with their ground state (11 atoms, 160 k-points, 640-point k-mesh for the field's response in a reduced basis, 1,280-point k-mesh for the sum of the electric susceptibility, spin-polarised): 4.8 min on 16 vCPUs (AMD EPYC).", "phonopy, phonon spectrum and thermal properties from given force constants (11 atoms): 9 s on 4 vCPUs (Intel Xeon).", "phonopy, phonon density of states from given force constants (11 atoms): 4 s on 4 vCPUs (Intel Xeon).", "phonopy, phonon dispersion from given force constants (11 atoms): 1 s on 4 vCPUs (Intel Xeon).", "Together these used 24 vCPU-hours."]}}